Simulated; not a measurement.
{"formula": "C19H16AuClN2", "space_group": "Cc", "property": "refractive index and optical absorption", "method": {"name": "r²SCAN+rVV10 by independent particles, moved to HSE06's gap, without excitons, local fields, phonons or spin–orbit coupling", "program": "dft", "known_error": "In our tests on three crystals of molecules or rare-gas atoms the refractive index was 6 to 9% too high, partly because their relaxed cells are denser than the measured ones."}, "notes": ["Local fields, which are strong in a molecule or a molecular ion, would lower the index most along its bonds, and can halve the birefringence. If p, d or f levels of Au form a band edge, spin–orbit coupling mixes them, which can brighten a weak or forbidden transition, though not one that parity forbids, and can shrink the spread between polarisations.", "The onsets rest on HSE06's gap, which is too narrow in such crystals, and leave out excitons, which lower a real edge and so take back much of that error, or reverse it. In our two tests, that gap lay 0.3 and 0.4 eV above the measured edge of absorption.", "The remaining notes are on the crystal's structure and ground state.", "In a crystal of molecules, the gap in r²SCAN+rVV10 was typically 35 to 45% narrower than by G₀W₀ in our tests."], "structure": {"cell": {"a": 9.991, "b": 18.392, "c": 8.828, "beta": 99.62}, "sites": [["N", "4a", -0.0019, 0.1558, 0.0059], ["N", "4a", 0.0287, 0.1797, 0.2475], ["H", "4a", 0.0192, 0.2039, 0.7984], ["H", "4a", 0.0688, 0.253, 0.4311], ["H", "4a", 0.0492, 0.1609, 0.4828], ["H", "4a", 0.0757, 0.4835, 0.0318], ["H", "4a", 0.1372, 0.0458, 0.5227], ["H", "4a", 0.1331, 0.3565, 0.9662], ["H", "4a", 0.1995, 0.1884, 0.4151], ["H", "4a", 0.2161, 0.7932, 0.2164], ["H", "4a", 0.2224, 0.4508, 0.7362], ["H", "4a", 0.2789, 0.3463, 0.4662], ["H", "4a", 0.3193, 0.3168, 0.7769], ["H", "4a", 0.335, 0.0415, 0.4043], ["H", "4a", 0.338, 0.2977, 0.1127], ["H", "4a", 0.3996, 0.4499, 0.9524], ["H", "4a", 0.4365, 0.1528, 0.6802], ["H", "4a", 0.4959, 0.0282, 0.7778], ["Au", "4a", 0.2962, 0.1616, 0.1447], ["C", "4a", 0.0183, 0.1484, 0.8434], ["C", "4a", 0.0892, 0.0048, 0.4429], ["C", "4a", 0.0966, 0.1666, 0.1297], ["C", "4a", 0.0904, 0.1968, 0.4038], ["C", "4a", 0.1505, 0.1129, 0.8262], ["C", "4a", 0.1661, 0.4571, 0.0923], ["C", "4a", 0.182, 0.0415, 0.8776], ["C", "4a", 0.1983, 0.3862, 0.0559], ["C", "4a", 0.2425, 0.1519, 0.755], ["C", "4a", 0.2492, 0.4944, 0.2079], ["C", "4a", 0.3094, 0.0131, 0.8624], ["C", "4a", 0.3144, 0.3539, 0.1365], ["C", "4a", 0.3658, 0.1218, 0.7355], ["C", "4a", 0.3686, 0.4632, 0.2879], ["C", "4a", 0.371, 0.3381, 0.5467], ["C", "4a", 0.3995, 0.0521, 0.7909], ["C", "4a", 0.3907, 0.3235, 0.6991], ["C", "4a", 0.3994, 0.3911, 0.252], ["C", "4a", 0.453, 0.4929, 0.9029], ["Cl", "4a", 0.0293, 0.3435, 0.6664]], "relaxed_in": "r²SCAN+rVV10", "starting_structure": "a measured one from the Crystallography Open Database"}, "values": {"refractive_index_at_long_wavelengths": 1.87, "electronic_permittivity": 3.49, "refractive_index_at_589_nm": 1.94, "refractive_index_at_589_nm_by_polarisation": {"at 4° from c": 1.82, "along b": 1.85, "nearly perpendicular to the bc plane": 2.13}, "birefringence_at_long_wavelengths": 0.248, "birefringence_at_589_nm": 0.311, "abbe_number": 16, "onset_of_direct_absorption_at_1_per_μm_eV": 3.94, "onset_above_band_gap_eV": 0.25, "onset_of_direct_absorption_at_10_per_μm_eV": 3.97, "direct_absorption_at_589_nm_per_μm": 0, "efficiency_of_an_ideal_solar_cell_0.5_μm_thick_by_direct_absorption_percent": 0.1}, "ground_state": {"method": "r²SCAN+rVV10", "program": "dft", "energy_above_hull_meV_per_atom": 210, "magnetic_order": "none"}, "notes_on_the_results": {"notes": ["Every transition is moved up by 0.67 eV, which makes the least direct gap 3.73 eV, as in HSE06. The band gap in HSE06 is 3.69 eV, and without phonons nothing is absorbed between the two.", "The transition across r²SCAN+rVV10's least direct gap, at Γ, is forbidden or nearly so: its Kane energy 2|p|²/m is under 0.01 eV. The first transition at that point whose mean Kane energy is 1 eV or more lies 0.30 eV higher.", "Some polarisation reaches 1 per μm at 3.93 eV, and at 4.22 eV all of them do, a spread of 0.29 eV. The first polarisation lies nearly perpendicular to the bc plane and the last along b, 90° apart.", "Up to 11 eV, the mean ε₂, smoothed by 0.1 eV, has 5 peaks, of which the lowest in energy and the most prominent are 5.1 at 4.0 eV, 3.8 at 5.4 eV, 3.1 at 6.1 eV and 2.1 at 8.8 eV."]}, "run_times": {"this_property": ["HSE06 single point with band energies (78 atoms, 8 k-points, bands at 2 k-points): 53 s on 32 vCPUs (Intel Xeon).", "r²SCAN+rVV10 single point with independent-particle optics (78 atoms, 24 k-points, 12-point k-mesh for the optics, 319 bands, k·p interpolation between the k-points): 43 s on 16 vCPUs (AMD EPYC).", "r²SCAN+rVV10 single point with independent-particle optics (78 atoms, 24 k-points, 1 k-point for the optics, 110 empty bands): 30 s on 16 vCPUs (AMD EPYC).", "Together these used 48 vCPU-minutes."]}}